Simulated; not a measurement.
{"subject": "Diffusion of Cl along the Σ5 (310)[001] symmetric tilt boundary of Ir (fcc)", "series": ["Solutes and the host's own atoms diffusing along the Σ5 (310)[001] symmetric tilt boundary of Ir (fcc), in which the moving element changes", "Diffusion of Cl along grain boundaries of Ir (fcc), in which the boundary changes", "Diffusion of Cl along the Σ5 (310)[001] symmetric tilt boundary of metals, in which the host changes"], "method": "Plane-wave PAW r²SCAN, at a cutoff of 570 eV, with no spin–orbit coupling, zero-point energy, tunnelling or entropy. The periodic cell has 176 sites and one defect, 9.8 Å from its images. Its size is fixed, as are the atoms at its second boundary, 13.8 Å away. The perfect crystal's cell has 108 sites, and meshes that are about as dense. A learned potential proposed the defect's forms and the hops between them, some of several atoms at once, within about 4.5 Å of the boundary. An optimiser of ours then relaxed on r²SCAN's forces the forms that might be lowest, and the forms and saddles of the lowest routes, aiming at 0.03 eV/Å, on 4 k-points and with a Gaussian smearing of 0.25 eV. Those runs had no spin. It passed by those of the host's hops that the potential, corrected by the case's DFT results, put about 0.3 eV or more under their route's top. Hops in which atoms pass from site to site in a ring round the cell were left out. Each relaxed hop was traced from end to end, in steps that move no atom by more than about 1 Å, so a short one may have no points but its ends and its top. No frequencies were calculated. Each energy is a single point on 23 k-points, with a search for lower electronic states, extrapolated from a smearing of 0.15 eV. There the program solves a few k-points and interpolates to the rest, and the search's trials take a coarser mesh. The other methods are such single points on r²SCAN's deciding structures, on 23 k-points, scaled to their own volume of Ir: PBEsol (390 eV, lengths × 0.9959) and RPBE (390 eV, lengths × 1.011). Lengths, charges and moments are r²SCAN's. A route is a chain of hops that carries Cl on without end, at least partly along the named direction, and its migration barrier is its highest point over that defect's lowest form. A guest and its vacancy or extra atom travel together, within about half the cell's width, so routes on which they part are left out. Each activation energy counts from the lowest state in its own cell, so where the boundary binds the mover it can have a higher one than the crystal and still carry more. An activation energy adds the cost of forming that defect from the lowest state of Cl in the same cell, with the host's atoms taken from or given to the perfect crystal.", "known_errors": "In random cases without a gap, a second search, twice as hard and on another potential, changed the easiest direction's value by 0.03 eV on average (2% of the mean value), and by over 0.1 eV in 4 of 32, and the other direction's by 0.02 eV on average (1% of the mean value), and by over 0.1 eV in 3 of 32. In tests, mostly of metals' grain boundaries, a new search in a cell of about twice the area changed the easiest direction's value by 0.15 eV on average (8% of the mean value), and by over 0.1 eV in 7 of 12, and the other direction's by 0.13 eV on average (6% of the mean value), and by over 0.1 eV in 3 of 11. One ordered boundary or interface at 0 K isn't a real one, which is more disordered and has many routes.", "lab_check": "This sort missed its lab check, of activation energies in metals. Differences between guests in one metal were off by 0.41 eV, or 148% of their measured size. Differences between metals' self-diffusion were off by 0.50 eV, or 54% of their measured size. Most guests' measurements are of the triple product, which includes segregation, and were compared with the route's top over the guest in the perfect crystal. The median of three of our higher-energy boundaries stood for a polycrystal. Each was taken in its easiest direction, though a real polycrystal needs the harder ones too.", "clean_boundary": {"method": "r²SCAN", "crystal": "fcc", "sigma": 5, "disorientation_deg": 36.87, "energy_J_m2": 1.66, "excess_volume_A": 0.41, "work_of_separation_J_m2": 5.01, "roomiest_hole_radius_A": 2.13, "roomiest_hole_radius_in_the_bulk_A": 1.92, "repeat_in_coincidence_cells": 1, "found_by": "A search of 1,660 trials on interatomic potentials, ranked by the learned PET-MAD, varied the grains' slide, the boundary's number of atoms and its repeat, at the crystal's composition. r²SCAN relaxed the lowest candidates, and this is the lowest of those that ended soundly, or the simplest that ties with it."}, "in_the_perfect_crystal": [{"defect": "Cl on a site", "searched": {"PET-MAD": {"starts": 5, "forms": 1}, "r²SCAN": {"forms": 1}}, "forms": [{"form": "A", "Cl": {"neighbours_A": {"Ir": [2.34, 2.34, 2.34]}, "next_atom_beyond_those_A": 2.84, "Voronoi_volume_A3": 14.7, "from_the_nearest_Ir_site_A": 0.6, "Bader_charge_e": -0.31}, "over_the_lowest_form_eV": {"r²SCAN": 0.0}}], "lowest_form_over_the_lowest_state_of_Cl_here_eV": {"r²SCAN": 0.2, "PBEsol": 0.0, "RPBE": 0.1}}, {"defect": "Cl in place of Ir, with one Ir vacancy", "searched": {"PET-MAD": {"starts": 26, "forms": 10, "paths": 221}, "r²SCAN": {"forms": 2, "paths": 1, "further_tops_looked_at": 5}}, "forms": [{"form": "A", "Cl": {"neighbours_A": {"Ir": [2.4, 2.4, 2.4, 2.4]}, "next_atom_beyond_those_A": 3.08, "Voronoi_volume_A3": 17.7, "from_the_nearest_Ir_site_A": 1.36, "Bader_charge_e": -0.37}, "emptiest_Ir_site_before_it_was_emptied": {"neighbours_A": {"Ir": [2.72, 2.72, 2.72, 2.72, 2.72, 2.72, 2.72, 2.72, 2.72, 2.72, 2.72, 2.72]}, "next_atom_beyond_those_A": 3.84, "Voronoi_volume_A3": 14.2}, "nearest_atom_to_that_site_now_A": 1.36, "Cl_to_that_A": 1.36, "over_the_lowest_form_eV": {"r²SCAN": 0.0}}, {"form": "B", "Cl": {"neighbours_A": {"Ir": [2.32, 2.35, 2.37]}, "next_atom_beyond_those_A": 2.79, "Voronoi_volume_A3": 14.8, "from_the_nearest_Ir_site_A": 0.63, "Bader_charge_e": -0.32}, "emptiest_Ir_site_before_it_was_emptied": {"neighbours_A": {"Ir": [2.72, 2.72, 2.72, 2.72, 2.72, 2.72, 2.72, 2.72, 2.72, 2.72, 2.72, 2.72]}, "next_atom_beyond_those_A": 3.84, "Voronoi_volume_A3": 14.2}, "nearest_atom_to_that_site_now_A": 2.52, "Cl_to_that_A": 4.37, "over_the_lowest_form_eV": {"r²SCAN": 1.72}}], "lowest_form_over_the_lowest_state_of_Cl_here_eV": {"r²SCAN": 0.0, "PBEsol": 0.2, "RPBE": 0.0}, "main_hops": [{"hop": 1, "between_forms": ["A", "B"], "atoms_that_move_A": [["Ir", 2.63], ["Cl", 1.42]], "Cl_at_the_top": {"neighbours_A": {"Ir": [2.35, 2.39, 2.46, 2.46, 2.53]}, "next_atom_beyond_those_A": 3.03, "Voronoi_volume_A3": 16.0, "Bader_charge_e": -0.35}, "top_over_its_two_ends_eV": {"r²SCAN": [3.19, 1.47]}, "top_over_the_lowest_form_eV": {"r²SCAN": 3.19}}], "lowest_route_in_any_direction": {"hops_in_a_repeat": 6, "repeat_A": 2.72, "highest_hop": 1, "migration_barrier_eV": {"r²SCAN": 3.19, "PBEsol": 3.26, "RPBE": 2.98}}}, {"defect": "Cl as an interstitial, or on a site beside an interstitial Ir atom", "not_calculated": "The learned potential put this defect's forms, and any routes that it found, over 1 eV above another's."}], "at_the_boundary": [{"defect": "Cl on a site", "searched": {"PET-MAD": {"starts": 23, "forms": 8}, "r²SCAN": {"forms": 1}}, "forms": [{"form": "A", "Cl": {"height_A": 0.53, "neighbours_A": {"Ir": [2.38, 2.39]}, "next_atom_beyond_those_A": 2.76, "Voronoi_volume_A3": 17.8, "from_the_nearest_Ir_site_A": 0.68, "Bader_charge_e": -0.35}, "over_the_lowest_form_eV": {"r²SCAN": 0.0}}], "lowest_form_over_the_lowest_state_of_Cl_here_eV": {"r²SCAN": 0.0, "PBEsol": 0.0, "RPBE": 0.0}}, {"defect": "Cl in place of Ir, with one Ir vacancy", "searched": {"PET-MAD": {"starts": 169, "forms": 141, "paths": 1238}, "r²SCAN": {"forms": 16, "paths": 8, "further_tops_looked_at": 13}}, "forms": [{"form": "A", "Cl": {"height_A": 0.52, "neighbours_A": {"Ir": [2.49, 2.5, 2.63]}, "next_atom_beyond_those_A": 3.08, "Voronoi_volume_A3": 20.4, "from_the_nearest_Ir_site_A": 1.14, "Bader_charge_e": -0.39}, "emptiest_Ir_site_before_it_was_emptied": {"height_A": 1.81, "neighbours_A": {"Ir": [2.5, 2.64, 2.65, 2.65, 2.67, 2.68, 2.71, 2.71, 2.74, 2.74]}, "next_atom_beyond_those_A": 3.69, "Voronoi_volume_A3": 14.9}, "nearest_atom_to_that_site_now_A": 1.36, "Cl_to_that_A": 1.36, "over_the_lowest_form_eV": {"r²SCAN": 0.0}}, {"form": "B", "Cl": {"height_A": 0.35, "neighbours_A": {"Ir": [2.42, 2.52, 2.53]}, "next_atom_beyond_those_A": 3.07, "Voronoi_volume_A3": 20.3, "from_the_nearest_Ir_site_A": 1.16, "Bader_charge_e": -0.38}, "emptiest_Ir_site_before_it_was_emptied": {"height_A": 1.81, "neighbours_A": {"Ir": [2.5, 2.64, 2.65, 2.65, 2.67, 2.68, 2.71, 2.71, 2.74, 2.74]}, "next_atom_beyond_those_A": 3.69, "Voronoi_volume_A3": 14.9}, "nearest_atom_to_that_site_now_A": 1.53, "Cl_to_that_A": 1.53, "over_the_lowest_form_eV": {"r²SCAN": 0.06}}, {"form": "C", "Cl": {"height_A": 1.27, "neighbours_A": {"Ir": [2.31, 2.38, 2.49]}, "next_atom_beyond_those_A": 3.01, "Voronoi_volume_A3": 19.6, "from_the_nearest_Ir_site_A": 0.94, "Bader_charge_e": -0.36}, "emptiest_Ir_site_before_it_was_emptied": {"height_A": 1.81, "neighbours_A": {"Ir": [2.5, 2.64, 2.65, 2.65, 2.67, 2.68, 2.71, 2.71, 2.74, 2.74]}, "next_atom_beyond_those_A": 3.69, "Voronoi_volume_A3": 14.9}, "nearest_atom_to_that_site_now_A": 1.8, "Cl_to_that_A": 1.8, "over_the_lowest_form_eV": {"r²SCAN": 0.1}}, {"form": "D", "Cl": {"height_A": 0.68, "neighbours_A": {"Ir": [2.39, 2.5, 2.63, 2.81, 2.87, 3.05]}, "next_atom_beyond_those_A": 3.2, "Voronoi_volume_A3": 20.0, "from_the_nearest_Ir_site_A": 1.27, "Bader_charge_e": -0.39}, "emptiest_Ir_site_before_it_was_emptied": {"height_A": 1.09, "neighbours_A": {"Ir": [2.72, 2.72, 2.72, 2.74, 2.74, 2.74, 2.77, 2.77, 2.78, 2.78]}, "next_atom_beyond_those_A": 3.46, "Voronoi_volume_A3": 16.6}, "nearest_atom_to_that_site_now_A": 1.53, "Cl_to_that_A": 1.53, "over_the_lowest_form_eV": {"r²SCAN": 0.65}}, {"form": "E", "Cl": {"height_A": 0.25, "neighbours_A": {"Ir": [2.27, 2.29, 2.47]}, "next_atom_beyond_those_A": 2.87, "Voronoi_volume_A3": 19.4, "from_the_nearest_Ir_site_A": 1.58, "Bader_charge_e": -0.35}, "emptiest_Ir_site_before_it_was_emptied": {"height_A": 1.81, "neighbours_A": {"Ir": [2.5, 2.64, 2.65, 2.65, 2.67, 2.68, 2.71, 2.71, 2.74, 2.74]}, "next_atom_beyond_those_A": 3.69, "Voronoi_volume_A3": 14.9}, "nearest_atom_to_that_site_now_A": 2.13, "Cl_to_that_A": 2.13, "over_the_lowest_form_eV": {"r²SCAN": 0.83}}, {"form": "F", "Cl": {"height_A": 0.33, "neighbours_A": {"Ir": [2.4, 2.41, 2.43, 2.67]}, "next_atom_beyond_those_A": 3.18, "Voronoi_volume_A3": 19.0, "from_the_nearest_Ir_site_A": 1.22, "Bader_charge_e": -0.37}, "emptiest_Ir_site_before_it_was_emptied": {"height_A": 1.81, "neighbours_A": {"Ir": [2.5, 2.64, 2.65, 2.65, 2.67, 2.68, 2.71, 2.71, 2.74, 2.74]}, "next_atom_beyond_those_A": 3.69, "Voronoi_volume_A3": 14.9}, "nearest_atom_to_that_site_now_A": 1.6, "Cl_to_that_A": 1.6, "host_atoms_well_off_their_sites": 2, "over_the_lowest_form_eV": {"r²SCAN": 1.13}}, {"form": "G", "Cl": {"height_A": 0.22, "neighbours_A": {"Ir": [2.26, 2.39, 2.4, 2.67]}, "next_atom_beyond_those_A": 3.05, "Voronoi_volume_A3": 17.8, "from_the_nearest_Ir_site_A": 0.74, "Bader_charge_e": -0.37}, "emptiest_Ir_site_before_it_was_emptied": {"height_A": 1.09, "neighbours_A": {"Ir": [2.72, 2.72, 2.72, 2.74, 2.74, 2.74, 2.77, 2.77, 2.78, 2.78]}, "next_atom_beyond_those_A": 3.46, "Voronoi_volume_A3": 16.6}, "nearest_atom_to_that_site_now_A": 2.7, "Cl_to_that_A": 3.2, "host_atoms_well_off_their_sites": 1, "over_the_lowest_form_eV": {"r²SCAN": 1.53}}], "lowest_form_over_the_lowest_state_of_Cl_here_eV": {"r²SCAN": 0.49, "PBEsol": 0.7, "RPBE": 0.43}, "main_hops": [{"hop": 1, "between_forms": ["D", "one that isn't listed"], "atoms_that_move_A": [["Ir", 2.34], ["Cl", 1.76]], "Cl_at_the_top": {"height_A": 0.81, "neighbours_A": {"Ir": [2.34, 2.45]}, "next_atom_beyond_those_A": 2.71, "Voronoi_volume_A3": 18.8, "Bader_charge_e": -0.35}, "top_over_the_lowest_form_eV": {"r²SCAN": 1.9}}, {"hop": 2, "between_forms": ["E", "one that isn't listed"], "atoms_that_move_A": [["Ir", 2.93], ["Cl", 0.94]], "Cl_at_the_top": {"height_A": 0.51, "neighbours_A": {"Ir": [2.33, 2.37, 2.56]}, "next_atom_beyond_those_A": 2.9, "Voronoi_volume_A3": 18.0, "Bader_charge_e": -0.37}, "top_over_the_lowest_form_eV": {"r²SCAN": 1.92}}, {"hop": 3, "between_forms": ["one that isn't listed", "one that isn't listed"], "atoms_that_move_A": [["Ir", 2.7], ["Cl", 1.54]], "Cl_at_the_top": {"height_A": 0.63, "neighbours_A": {"Ir": [2.4, 2.41]}, "next_atom_beyond_those_A": 2.88, "Voronoi_volume_A3": 18.4, "Bader_charge_e": -0.35}, "top_over_the_lowest_form_eV": {"r²SCAN": 1.95}}, {"hop": 4, "between_forms": ["E", "D"], "atoms_that_move_A": [["Ir", 2.41], ["Cl", 1.17]], "Cl_at_the_top": {"height_A": 0.94, "neighbours_A": {"Ir": [2.31, 2.36, 2.42]}, "next_atom_beyond_those_A": 2.76, "Voronoi_volume_A3": 17.5, "Bader_charge_e": -0.35}, "top_over_its_two_ends_eV": {"r²SCAN": [1.16, 1.34]}, "top_over_the_lowest_form_eV": {"r²SCAN": 1.99}}, {"hop": 5, "between_forms": ["F", "G"], "atoms_that_move_A": [["Ir", 2.48]], "Ir_at_the_top": {"height_A": 1.49, "neighbours_A": {"Cl": [2.25], "Ir": [2.53, 2.55, 2.72, 2.75, 2.8]}, "next_atom_beyond_those_A": 3.07, "Voronoi_volume_A3": 17.3, "Bader_charge_e": 0.1}, "top_over_its_two_ends_eV": {"r²SCAN": [1.01, 0.61]}, "top_over_the_lowest_form_eV": {"r²SCAN": 2.14}}], "lowest_route_along_[001]": {"hops_in_a_repeat": 10, "repeat_A": {"[001]": 3.84, "[1-30]": 0.0}, "highest_hop": 4, "migration_barrier_eV": {"r²SCAN": 1.99, "PBEsol": 1.99, "RPBE": 1.87}}, "lowest_route_along_[1-30]": {"hops_in_a_repeat": 14, "repeat_A": {"[001]": 0.0, "[1-30]": 6.08}, "highest_hop": 5, "migration_barrier_eV": {"r²SCAN": 2.14, "PBEsol": 2.14, "RPBE": 1.98}}}, {"defect": "Cl as an interstitial, or on a site beside an interstitial Ir atom", "searched": {"PET-MAD": {"starts": 143, "forms": 78, "paths": 1326}, "r²SCAN": {"forms": 18, "paths": 13, "further_tops_looked_at": 29}}, "forms": [{"form": "A", "Cl": {"height_A": 0.81, "neighbours_A": {"Ir": [2.25, 2.32, 2.32, 2.55, 2.56, 2.66, 2.85, 2.89]}, "next_atom_beyond_those_A": 3.26, "Voronoi_volume_A3": 14.1, "from_the_nearest_Ir_site_A": 1.33, "Bader_charge_e": -0.39}, "Ir_atom_farthest_off_a_site": {"height_A": 0.13, "neighbours_A": {"Cl": [2.25], "Ir": [2.55, 2.55, 2.56, 2.63, 2.63, 2.66, 2.86, 2.86, 2.94]}, "next_atom_beyond_those_A": 3.61, "Voronoi_volume_A3": 14.2, "from_the_nearest_Ir_site_A": 1.43}, "Cl_to_that_A": 2.25, "host_atoms_well_off_their_sites": 1, "over_the_lowest_form_eV": {"r²SCAN": 0.0}}, {"form": "B", "Cl": {"height_A": 1.57, "neighbours_A": {"Ir": [2.34, 2.35, 2.4, 2.55, 2.66]}, "next_atom_beyond_those_A": 3.08, "Voronoi_volume_A3": 16.5, "from_the_nearest_Ir_site_A": 1.36, "Bader_charge_e": -0.38}, "Ir_atom_farthest_off_a_site": {"height_A": 1.1, "neighbours_A": {"Ir": [2.47, 2.52, 2.56, 2.56, 2.59, 2.7, 2.81, 2.92], "Cl": [2.66]}, "next_atom_beyond_those_A": 3.26, "Voronoi_volume_A3": 14.9, "from_the_nearest_Ir_site_A": 1.67}, "Cl_to_that_A": 2.66, "host_atoms_well_off_their_sites": 3, "over_the_lowest_form_eV": {"r²SCAN": 0.02}}, {"form": "C", "Cl": {"height_A": 1.54, "neighbours_A": {"Ir": [2.34, 2.35, 2.37, 2.45]}, "next_atom_beyond_those_A": 3.11, "Voronoi_volume_A3": 16.9, "from_the_nearest_Ir_site_A": 1.32, "Bader_charge_e": -0.39}, "Ir_atom_farthest_off_a_site": {"height_A": 1.02, "neighbours_A": {"Ir": [2.48, 2.56, 2.57, 2.58, 2.61, 2.62, 2.64, 2.74, 2.83], "Cl": [3.11]}, "next_atom_beyond_those_A": 3.59, "Voronoi_volume_A3": 14.8, "from_the_nearest_Ir_site_A": 1.75}, "Cl_to_that_A": 3.11, "host_atoms_well_off_their_sites": 4, "over_the_lowest_form_eV": {"r²SCAN": 0.13}}, {"form": "D", "Cl": {"height_A": 0.28, "neighbours_A": {"Ir": [2.33, 2.36, 2.45, 2.48]}, "next_atom_beyond_those_A": 2.76, "Voronoi_volume_A3": 16.2, "from_the_nearest_Ir_site_A": 0.9, "Bader_charge_e": -0.37}, "Ir_atom_farthest_off_a_site": {"height_A": 0.56, "neighbours_A": {"Ir": [2.41, 2.41, 2.43, 2.51, 2.64, 2.75], "Cl": [2.76]}, "next_atom_beyond_those_A": 3.02, "Voronoi_volume_A3": 14.8, "from_the_nearest_Ir_site_A": 1.66}, "Cl_to_that_A": 2.76, "host_atoms_well_off_their_sites": 2, "over_the_lowest_form_eV": {"r²SCAN": 0.49}}, {"form": "E", "Cl": {"height_A": 0.59, "neighbours_A": {"Ir": [2.26, 2.26, 2.26, 2.3]}, "next_atom_beyond_those_A": 2.83, "Voronoi_volume_A3": 14.7, "from_the_nearest_Ir_site_A": 1.09, "Bader_charge_e": -0.38}, "Ir_atom_farthest_off_a_site": {"height_A": 0.43, "neighbours_A": {"Cl": [2.3], "Ir": [2.37, 2.54, 2.56, 2.64, 2.79, 2.8, 2.82]}, "next_atom_beyond_those_A": 3.42, "Voronoi_volume_A3": 14.8, "from_the_nearest_Ir_site_A": 1.23}, "Cl_to_that_A": 2.3, "host_atoms_well_off_their_sites": 2, "over_the_lowest_form_eV": {"r²SCAN": 0.7}}, {"form": "F", "Cl": {"height_A": 0.02, "neighbours_A": {"Ir": [2.18, 2.23, 2.28, 2.3]}, "next_atom_beyond_those_A": 2.66, "Voronoi_volume_A3": 14.0, "from_the_nearest_Ir_site_A": 1.27, "Bader_charge_e": -0.39}, "host_atoms_well_off_their_sites": 1, "over_the_lowest_form_eV": {"r²SCAN": 0.89}}, {"form": "G", "Cl": {"height_A": 0.33, "neighbours_A": {"Ir": [2.22, 2.22, 2.22, 2.23]}, "next_atom_beyond_those_A": 2.74, "Voronoi_volume_A3": 12.9, "from_the_nearest_Ir_site_A": 1.85, "Bader_charge_e": -0.41}, "over_the_lowest_form_eV": {"r²SCAN": 1.0}}, {"form": "H", "Cl": {"height_A": 0.52, "neighbours_A": {"Ir": [2.29, 2.31, 2.34]}, "next_atom_beyond_those_A": 2.74, "Voronoi_volume_A3": 16.4, "from_the_nearest_Ir_site_A": 0.89, "Bader_charge_e": -0.36}, "Ir_atom_farthest_off_a_site": {"height_A": 0.18, "neighbours_A": {"Ir": [2.4, 2.53, 2.55, 2.56, 2.63, 2.65, 2.79, 2.85, 2.89], "Cl": [3.07]}, "next_atom_beyond_those_A": 3.56, "Voronoi_volume_A3": 14.8, "from_the_nearest_Ir_site_A": 1.58}, "Cl_to_that_A": 3.07, "host_atoms_well_off_their_sites": 2, "over_the_lowest_form_eV": {"r²SCAN": 1.0}}], "lowest_form_over_the_lowest_state_of_Cl_here_eV": {"r²SCAN": 0.93, "PBEsol": 0.72, "RPBE": 0.9}, "main_hops": [{"hop": 1, "between_forms": ["F", "G"], "atoms_that_move_A": [["Cl", 1.37], ["Ir", 0.89]], "Cl_at_the_top": {"height_A": 0.51, "neighbours_A": {"Ir": [2.23, 2.24, 2.35, 2.42, 2.45, 2.53, 2.71]}, "next_atom_beyond_those_A": 3.07, "Voronoi_volume_A3": 12.4, "Bader_charge_e": -0.43}, "top_over_its_two_ends_eV": {"r²SCAN": [0.24, 0.14]}, "top_over_the_lowest_form_eV": {"r²SCAN": 1.14}}, {"hop": 2, "between_forms": ["H", "D"], "atoms_that_move_A": [["Ir", 1.3], ["Ir", 0.82]], "Ir_at_the_top": {"height_A": 0.73, "neighbours_A": {"Ir": [2.52, 2.55, 2.61, 2.63, 2.84, 2.9, 2.95, 3.07, 3.15, 3.16]}, "next_atom_beyond_those_A": 3.21, "Voronoi_volume_A3": 16.5, "Bader_charge_e": 0.03}, "top_over_its_two_ends_eV": {"r²SCAN": [0.23, 0.75]}, "top_over_the_lowest_form_eV": {"r²SCAN": 1.24}}, {"hop": 3, "between_forms": ["A", "E"], "atoms_that_move_A": [["Cl", 2.05], ["Ir", 1.55], ["Ir", 1.09], ["Ir", 0.84]], "Cl_at_the_top": {"height_A": 0.14, "neighbours_A": {"Ir": [2.18, 2.22, 2.23, 2.32]}, "next_atom_beyond_those_A": 2.8, "Voronoi_volume_A3": 14.0, "Bader_charge_e": -0.38}, "top_over_its_two_ends_eV": {"r²SCAN": [1.25, 0.55]}, "top_over_the_lowest_form_eV": {"r²SCAN": 1.25}}, {"hop": 4, "between_forms": ["E", "A"], "atoms_that_move_A": [["Cl", 2.38], ["Ir", 1.46], ["Ir", 1.23], ["Ir", 0.85]], "Cl_at_the_top": {"height_A": 0.43, "neighbours_A": {"Ir": [2.15, 2.22, 2.33, 2.38, 2.43, 2.71]}, "next_atom_beyond_those_A": 3.02, "Voronoi_volume_A3": 13.1, "Bader_charge_e": -0.41}, "top_over_its_two_ends_eV": {"r²SCAN": [0.63, 1.33]}, "top_over_the_lowest_form_eV": {"r²SCAN": 1.33}}], "lowest_route_along_[001]": {"hops_in_a_repeat": 12, "repeat_A": {"[001]": 3.84, "[1-30]": 0.0}, "highest_hop": 2, "migration_barrier_eV": {"r²SCAN": 1.24, "PBEsol": 1.42, "RPBE": 1.08}}, "lowest_route_along_[1-30]": {"hops_in_a_repeat": 4, "repeat_A": {"[001]": 0.0, "[1-30]": 6.08}, "highest_hop": 4, "migration_barrier_eV": {"r²SCAN": 1.33, "PBEsol": 1.33}}}], "result": {"in the perfect crystal": {"carried_in_r²SCAN_by": "Cl in place of Ir, with one Ir vacancy", "activation_energy_eV": {"r²SCAN": 3.19, "PBEsol": 3.47, "RPBE": 2.98}}, "along [001]": {"carried_in_r²SCAN_by": "Cl as an interstitial, or on a site beside an interstitial Ir atom", "activation_energy_eV": {"r²SCAN": 2.17, "PBEsol": 2.14, "RPBE": 1.98}}, "along [1-30]": {"carried_in_r²SCAN_by": "Cl as an interstitial, or on a site beside an interstitial Ir atom", "activation_energy_eV": {"r²SCAN": 2.26, "PBEsol": 2.06, "RPBE": 2.17}}, "segregation_energy_eV_negative_if_bound": {"r²SCAN": -2.12, "PBEsol": -2.13, "RPBE": -2.03}, "easiest_top_over_the_lowest_state_in_the_perfect_crystal_eV": {"r²SCAN": 0.05, "PBEsol": -0.07, "RPBE": -0.05}, "easiest_direction_less_the_perfect_crystal_eV": {"r²SCAN": -1.02, "PBEsol": -1.41, "RPBE": -1.0}, "agreement": "The methods agree on the sign. In r²SCAN, PBEsol and RPBE the activation energy is lower along the boundary. They span 0.41 eV, or 29% of the largest.", "with_the_segregation_energy_counted": {"about": "That difference plus the segregation energy is the change in the activation energy of the flux of Cl, while it's dilute and in equilibrium with the perfect crystal. A strongly bound one soon fills its sites, and then gains less.", "easiest_direction_less_the_perfect_crystal_eV": {"r²SCAN": -3.14, "PBEsol": -3.54, "RPBE": -3.03}, "agreement": "The methods agree on the sign. In r²SCAN, PBEsol and RPBE that flux has a lower activation energy along the boundary. They span 0.51 eV, or 14% of the largest."}, "log10_rates": {"about": "The common logarithm of (kT/h) exp(−E/kT), per second, with that activation energy as E. The prefactor is assumed, and entropies and correlation are left out, so it may be off by a few powers of ten.", "at_100_C": {"easiest direction": {"r²SCAN": -16.4, "PBEsol": -14.9, "RPBE": -13.9, "spread": 2.5}, "perfect crystal": {"r²SCAN": -30.2, "PBEsol": -34.0, "RPBE": -27.4, "spread": 6.6}}, "at_400_C": {"easiest direction": {"r²SCAN": -3.1, "PBEsol": -2.3, "RPBE": -1.7, "spread": 1.4}, "perfect crystal": {"r²SCAN": -10.7, "PBEsol": -12.8, "RPBE": -9.2, "spread": 3.6}}}}, "structures": {"of": "Cl as an interstitial, or on a site beside an interstitial Ir atom, at the boundary, relaxed in r²SCAN", "cell_A": [[7.69, 6.0794, 0.0], [-7.69, 6.0794, 0.0], [0.0, 0.0, 27.5599]], "boundary_at_z_A": 13.78, "symbols": "Ir Ir Ir Ir Ir Ir Ir Ir Ir Ir Ir Ir Ir Ir Ir Ir Ir Ir Ir Ir Ir Ir Ir Ir Ir Ir Ir Ir Ir Ir Ir Ir Ir Ir Ir Ir Ir Ir Ir Ir Ir Ir Ir Ir Ir Ir Ir Ir Ir Ir Ir Ir Ir Ir Ir Ir Ir Ir Ir Ir Ir Ir Ir Ir Ir Ir Ir Ir Ir Ir Ir Ir Ir Ir Ir Ir Ir Ir Ir Ir Ir Ir Ir Ir Ir Ir Ir Ir Ir Ir Ir Ir Ir Ir Ir Ir Ir Ir Ir Ir Ir Ir Ir Ir Ir Ir Ir Ir Ir Ir Ir Ir Ir Ir Ir Ir Ir Ir Ir Ir Ir Ir Ir Ir Ir Ir Ir Ir Ir Ir Ir Ir Ir Ir Ir Ir Ir Ir Ir Ir Ir Ir Ir Ir Ir Ir Ir Ir Ir Ir Ir Ir Ir Ir Ir Ir Ir Ir Ir Ir Ir Ir Ir Ir Ir Ir Ir Ir Ir Ir Ir Ir Ir Ir Ir Ir Cl", "lowest_form_A": [[-0.96, 8.61, 0.59], [-2.88, 6.67, 1.09], [-0.96, 10.94, 1.81], [-0.96, 7.9, 25.75], [-2.88, 9.71, 26.47], [-0.96, 11.64, 26.97], [2.88, 2.53, 0.59], [0.96, 0.59, 1.09], [2.88, 4.87, 1.81], [2.88, 1.83, 25.75], [0.96, 3.63, 26.47], [2.88, 5.57, 26.97], [2.88, 8.61, 0.59], [0.96, 6.67, 1.09], [2.88, 10.94, 1.81], [2.88, 7.9, 25.75], [0.96, 9.71, 26.47], [2.88, 11.64, 26.97], [6.73, 8.61, 0.59], [4.81, 6.67, 1.09], [6.73, 10.94, 1.81], [6.73, 7.9, 25.75], [4.81, 9.71, 26.47], [6.73, 11.64, 26.97], [-2.88, 9.1, 2.31], [-0.96, 7.3, 2.9], [-2.88, 11.53, 3.53], [-0.96, 9.72, 4.17], [-2.89, 7.9, 4.74], [-0.96, 12.15, 5.34], [-2.88, 10.34, 5.96], [-0.97, 8.5, 6.58], [-2.89, 6.69, 7.16], [-0.96, 10.93, 7.78], [-2.89, 9.12, 8.4], [-0.97, 7.29, 8.98], [-2.89, 11.56, 9.53], [-0.96, 9.73, 10.19], [-2.89, 7.89, 10.84], [-0.95, 6.09, 11.4], [-2.82, 10.35, 11.9], [-0.97, 8.5, 12.64], [-2.75, 6.45, 13.19], [-2.71, 9.64, 14.42], [-0.96, 11.56, 14.94], [-2.86, 7.28, 15.6], [-0.93, 9.11, 16.16], [-2.88, 10.93, 16.76], [-0.96, 6.69, 17.36], [-2.89, 8.51, 17.99], [-0.95, 10.33, 18.57], [-2.89, 6.08, 19.16], [-0.96, 7.89, 19.78], [-2.88, 9.73, 20.41], [-0.96, 11.53, 20.98], [-2.89, 7.29, 21.6], [-0.96, 9.11, 22.22], [-2.88, 10.94, 22.82], [-0.96, 6.67, 23.38], [-2.88, 8.48, 24.03], [-0.96, 10.34, 24.66], [-2.88, 12.14, 25.25], [0.96, 3.02, 2.31], [2.88, 1.22, 2.91], [0.96, 5.45, 3.53], [2.88, 3.64, 4.18], [0.96, 1.82, 4.74], [2.88, 6.07, 5.34], [0.95, 4.26, 5.96], [2.88, 2.41, 6.59], [0.96, 0.61, 7.16], [2.88, 4.87, 7.74], [0.96, 3.04, 8.4], [2.88, 1.21, 9.03], [0.97, 5.48, 9.53], [2.88, 3.67, 10.12], [0.96, 1.81, 10.84], [2.88, 0.04, 11.47], [0.89, 4.27, 11.9], [2.88, 1.69, 13.91], [0.82, 0.38, 13.19], [0.79, 3.57, 14.42], [2.88, 5.56, 14.92], [0.92, 1.2, 15.6], [2.88, 3.09, 16.16], [0.95, 4.85, 16.76], [2.88, 0.62, 17.35], [0.96, 2.43, 17.99], [2.88, 4.24, 18.59], [0.96, -0.0, 19.16], [2.88, 1.81, 19.78], [0.96, 3.65, 20.41], [2.88, 5.46, 21.0], [0.96, 1.21, 21.6], [2.88, 3.03, 22.22], [0.96, 4.86, 22.82], [2.88, 0.59, 23.38], [0.96, 2.41, 24.03], [2.88, 4.26, 24.66], [0.96, 6.06, 25.25], [0.96, 9.1, 2.3], [2.88, 7.3, 2.9], [0.96, 11.53, 3.53], [2.88, 9.72, 4.17], [0.96, 7.9, 4.73], [2.88, 12.15, 5.34], [0.96, 10.34, 5.96], [2.88, 8.49, 6.57], [0.94, 6.71, 7.15], [2.88, 10.94, 7.78], [0.96, 9.12, 8.38], [2.88, 7.3, 8.97], [0.98, 11.56, 9.59], [2.88, 9.73, 10.22], [0.96, 7.88, 10.82], [2.88, 6.15, 11.38], [0.94, 10.29, 11.94], [2.88, 8.52, 12.66], [0.95, 6.6, 13.18], [0.97, 9.61, 14.37], [2.88, 11.48, 14.88], [0.96, 7.28, 15.61], [2.88, 9.09, 16.14], [0.97, 10.92, 16.72], [2.88, 6.67, 17.36], [0.97, 8.51, 18.0], [2.88, 10.32, 18.56], [0.97, 6.07, 19.19], [2.88, 7.89, 19.79], [0.96, 9.73, 20.4], [2.88, 11.52, 20.97], [0.96, 7.29, 21.61], [2.88, 9.11, 22.22], [0.96, 10.94, 22.82], [2.88, 6.68, 23.39], [0.96, 8.49, 24.03], [2.88, 10.34, 24.66], [0.96, 12.14, 25.25], [4.81, 9.1, 2.3], [6.73, 7.3, 2.9], [4.8, 11.53, 3.53], [6.72, 9.72, 4.17], [4.8, 7.9, 4.73], [6.72, 12.15, 5.34], [4.8, 10.34, 5.96], [6.73, 8.5, 6.58], [4.82, 6.71, 7.15], [6.72, 10.93, 7.78], [4.8, 9.12, 8.38], [6.73, 7.29, 8.99], [4.79, 11.56, 9.59], [6.72, 9.73, 10.19], [4.8, 7.88, 10.82], [6.71, 6.08, 11.4], [4.81, 10.29, 11.94], [6.73, 8.5, 12.64], [4.81, 6.6, 13.18], [4.79, 9.61, 14.37], [6.72, 11.56, 14.94], [4.8, 7.28, 15.61], [6.69, 9.11, 16.16], [4.79, 10.92, 16.73], [6.72, 6.69, 17.36], [4.8, 8.51, 18.0], [6.72, 10.33, 18.57], [4.79, 6.07, 19.19], [6.73, 7.89, 19.78], [4.8, 9.73, 20.4], [6.72, 11.53, 20.98], [4.81, 7.29, 21.61], [6.73, 9.11, 22.22], [4.81, 10.94, 22.82], [6.73, 6.67, 23.39], [4.81, 8.49, 24.03], [6.73, 10.34, 24.66], [4.81, 12.14, 25.25], [2.88, 3.74, 12.97]], "top_of_the_easiest_route_A": [[-0.96, 8.61, 0.59], [-2.88, 6.67, 1.09], [-0.96, 10.94, 1.81], [-0.96, 7.9, 25.75], [-2.88, 9.71, 26.47], [-0.96, 11.64, 26.97], [2.88, 2.53, 0.59], [0.96, 0.59, 1.09], [2.88, 4.87, 1.81], [2.88, 1.83, 25.75], [0.96, 3.63, 26.47], [2.88, 5.57, 26.97], [2.88, 8.61, 0.59], [0.96, 6.67, 1.09], [2.88, 10.94, 1.81], [2.88, 7.9, 25.75], [0.96, 9.71, 26.47], [2.88, 11.64, 26.97], [6.73, 8.61, 0.59], [4.81, 6.67, 1.09], [6.73, 10.94, 1.81], [6.73, 7.9, 25.75], [4.81, 9.71, 26.47], [6.73, 11.64, 26.97], [-2.88, 9.12, 2.3], [-0.96, 7.32, 2.91], [-2.88, 11.56, 3.52], [-0.96, 9.75, 4.17], [-2.88, 7.95, 4.74], [-0.96, 12.2, 5.34], [-2.88, 10.39, 5.96], [-0.95, 8.57, 6.57], [-2.87, 6.78, 7.15], [-0.97, 11.02, 7.78], [-2.88, 9.2, 8.38], [-0.93, 7.39, 8.97], [-2.88, 11.66, 9.58], [-0.98, 9.83, 10.18], [-2.91, 8.0, 10.8], [-2.87, 10.39, 11.97], [-0.97, 8.71, 12.6], [-2.93, 6.72, 13.2], [-2.8, 9.4, 14.37], [-0.96, 11.43, 14.91], [-2.9, 7.14, 15.66], [-0.98, 9.0, 16.16], [-2.94, 10.82, 16.67], [-1.0, 6.59, 17.4], [-2.9, 8.41, 18.0], [-0.99, 10.24, 18.57], [-2.92, 5.98, 19.2], [-0.98, 7.81, 19.8], [-2.9, 9.66, 20.41], [-0.97, 11.47, 20.99], [-2.89, 7.24, 21.61], [-0.97, 9.06, 22.23], [-2.89, 10.9, 22.82], [-0.97, 6.64, 23.39], [-2.89, 8.46, 24.03], [-0.96, 10.32, 24.66], [-2.89, 12.12, 25.25], [0.96, 3.04, 2.3], [2.88, 1.24, 2.9], [0.96, 5.48, 3.53], [2.89, 3.67, 4.17], [0.97, 1.87, 4.74], [2.89, 6.12, 5.35], [0.97, 4.31, 5.96], [2.89, 2.48, 6.57], [0.96, 0.7, 7.15], [2.89, 4.93, 7.79], [0.98, 3.13, 8.4], [2.89, 1.3, 8.99], [0.99, 5.59, 9.63], [2.9, 3.75, 10.21], [0.98, 1.9, 10.82], [2.88, 0.1, 11.42], [1.07, 4.28, 12.04], [2.91, 2.49, 12.66], [0.95, 0.61, 13.2], [0.9, 3.29, 14.4], [2.92, 4.94, 14.51], [0.94, 1.03, 15.66], [2.88, 2.89, 16.16], [1.0, 4.75, 16.67], [2.87, 0.48, 17.37], [0.96, 2.33, 18.0], [2.87, 4.16, 18.54], [0.96, -0.1, 19.19], [2.87, 1.74, 19.79], [0.95, 3.58, 20.4], [2.88, 5.38, 20.98], [0.95, 1.16, 21.6], [2.88, 2.98, 22.22], [0.96, 4.82, 22.82], [2.88, 0.56, 23.4], [0.96, 2.38, 24.03], [2.88, 4.24, 24.65], [0.96, 6.04, 25.25], [0.96, 9.11, 2.31], [2.89, 7.32, 2.91], [0.96, 11.56, 3.52], [2.89, 9.75, 4.18], [0.97, 7.94, 4.74], [2.89, 12.21, 5.33], [0.96, 10.39, 5.96], [2.9, 8.55, 6.59], [0.97, 6.76, 7.16], [2.9, 11.03, 7.74], [0.97, 9.21, 8.38], [2.9, 7.36, 9.03], [0.98, 11.66, 9.54], [2.88, 9.85, 10.11], [1.03, 8.04, 10.82], [2.92, 6.17, 11.46], [0.8, 10.49, 11.95], [2.89, 9.32, 12.59], [2.78, 7.41, 14.04], [0.9, 9.54, 14.38], [2.87, 11.45, 14.82], [0.91, 7.21, 15.71], [2.85, 9.03, 16.17], [0.96, 10.8, 16.74], [2.88, 6.6, 17.39], [0.94, 8.41, 18.03], [2.86, 10.22, 18.6], [0.95, 5.98, 19.17], [2.88, 7.81, 19.8], [0.93, 9.66, 20.4], [2.87, 11.47, 21.0], [0.95, 7.23, 21.61], [2.88, 9.06, 22.21], [0.96, 10.9, 22.83], [2.88, 6.64, 23.39], [0.96, 8.46, 24.03], [2.88, 10.32, 24.65], [0.96, 12.12, 25.26], [4.81, 9.11, 2.31], [6.73, 7.32, 2.9], [4.81, 11.56, 3.53], [6.73, 9.75, 4.18], [4.81, 7.94, 4.74], [6.74, 12.2, 5.34], [4.82, 10.39, 5.96], [6.73, 8.57, 6.59], [4.82, 6.77, 7.16], [6.75, 11.01, 7.79], [4.82, 9.21, 8.41], [6.72, 7.4, 8.99], [4.83, 11.65, 9.56], [6.77, 9.83, 10.23], [4.74, 8.03, 10.92], [6.74, 6.22, 11.37], [4.99, 10.49, 11.98], [6.73, 8.58, 12.64], [5.02, 6.54, 13.2], [4.83, 9.56, 14.4], [6.64, 11.38, 15.02], [4.84, 7.18, 15.63], [6.71, 8.97, 16.18], [4.78, 10.8, 16.76], [6.71, 6.57, 17.36], [4.79, 8.41, 18.02], [6.73, 10.24, 18.57], [4.79, 5.98, 19.16], [6.72, 7.81, 19.78], [4.81, 9.66, 20.41], [6.72, 11.46, 20.99], [4.8, 7.23, 21.6], [6.73, 9.06, 22.22], [4.8, 10.9, 22.82], [6.72, 6.64, 23.39], [4.8, 8.46, 24.02], [6.73, 10.32, 24.66], [4.8, 12.12, 25.25], [-1.01, 6.3, 11.35], [0.2, 6.09, 13.26]]}, "run_times": ["search for forms and paths on the learned potential PET-MAD, 28 runs (107 to 177 atoms): 3 to 2,948 s each on 8 vCPUs (AMD EPYC, Intel Xeon).", "search for forms and paths on the learned potential PET-MAD, 2 runs (175 to 177 atoms): 7,227 to 11,914 s each on 16 vCPUs (AMD EPYC, Intel Xeon).", "r²SCAN relaxations of forms, paths and saddles in the DFT code, 84 runs (175 to 177 atoms): 249 to 8,582 s each on 16 vCPUs (AMD EPYC, AMD EPYC 9755, Intel Xeon, Intel Xeon 6975P-C, Intel Xeon Platinum 8488C).", "r²SCAN single point, with a search for lower electronic states, in the DFT code, 29 runs (107 to 177 atoms): 40 to 80 s each on one H100.", "PBEsol stresses of the perfect crystal, for its lattice, in the DFT code (1 atoms): 5 s on 16 vCPUs (AMD EPYC).", "PBEsol single point, with a search for lower electronic states, in the DFT code, 11 runs (108 to 177 atoms): 23 to 33 s each on one H100.", "RPBE stresses of the perfect crystal, for its lattice, in the DFT code (1 atoms): 5 s on 16 vCPUs (AMD EPYC).", "RPBE single point, with a search for lower electronic states, in the DFT code, 11 runs (108 to 177 atoms): 20 to 38 s each on one H100.", "r²SCAN single point, with a search for lower electronic states, in the DFT code, 2 runs (108 to 176 atoms): 49 to 62 s each on one H200.", "PBEsol single point, with a search for lower electronic states, in the DFT code, 4 runs (107 to 176 atoms): 110 to 1,586 s each on 16 vCPUs (AMD EPYC, AMD EPYC 9755).", "RPBE single point, with a search for lower electronic states, in the DFT code, 4 runs (107 to 176 atoms): 113 to 969 s each on 16 vCPUs (AMD EPYC, AMD EPYC 9755, Intel Xeon).", "r²SCAN relaxations of forms, paths and saddles in the DFT code, 6 runs (107 to 108 atoms): 305 to 2,623 s each on 8 vCPUs (AMD EPYC, Intel Xeon)."]}